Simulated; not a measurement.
{"formula": "K2CeSb2S6", "space_group": "C2/m", "property": "relaxed structure and formation energy", "method": {"name": "r²SCAN+rVV10", "program": "dft", "known_error": "On compounds with a large volume per atom in our tests, it missed measured formation enthalpies by 0.06 eV per atom and volumes by 1.7% on average. Its competing phases and elements may have used any of our builds. Put on one zero, their energies agreed within 0.13 meV per atom in nine of ten, but about one magnetic run in fifty ended in another state."}, "notes": ["A learned potential took the relaxation's first steps, and DFT finished it. No distortion of lower symmetry was looked for, except any that an order of spins or orbitals brings, so the crystal may be unstable against one.", "The values with spin–orbit coupling rest on a further run, with no atom moved. All the others leave it out.", "The hull is built from a list of measured and predicted phases of these elements, in the same method. Most of those were relaxed by a learned potential and then loosely by DFT, which in a few left the potential's cell as it was.", "A label such as S1 counts that element's sites, in the structure's order.", "The formation energy is relative to bcc K, fcc Ce, rhombohedral Sb and orthorhombic S₈.", "Our list of phases has no other structure of this formula, so none was compared.", "r²SCAN leaves the 4f electron of trivalent Ce at the Fermi level, which can make an insulator a metal. A partly filled 4f shell has several states in r²SCAN, and a calculation can end in one that is up to 0.1 eV per atom above the lowest.", "Without spin–orbit coupling, a narrow gap in r²SCAN+rVV10 of a compound of Sb, Te, Hg or Tl can be too wide as well as too narrow."], "caution": "Some of these results are doubtful; see the notes after them.", "values": {"formation_energy_eV_per_atom": -1.143, "energy_above_hull_meV_per_atom": 59, "cohesive_energy_eV_per_atom": 3.89, "band_gap_eV": 0.63, "gap_is_direct": true, "least_direct_gap_eV": 0.63, "density_g_per_cm3": 3.51, "volume_Å3_per_atom": 28.11, "magnetic_order": "none", "formation_energy_with_spin_orbit_eV_per_atom": -1.138, "band_gap_with_spin_orbit_eV": 0.54, "least_direct_gap_with_spin_orbit_eV": 0.57, "dimensions_of_bonding": 3, "is_polar": false, "nearest_neighbours_Å": {"Ce–S": 2.71, "Sb–S": 2.71, "K–S": 3.18}, "neighbours": {"K": "6 S (2 at 3.18, 2 at 3.19 and 2 at 3.22 Å) [KS₆ octahedron, angles 77 to 103°]", "Ce": "6 S (2 at 2.71 and 4 at 2.75 Å) [CeS₆ octahedron, angles 85 to 95°]", "Sb": "6 S (2 at 2.71, 2 at 2.76 and 2 at 2.78 Å) [SbS₆ octahedron, angles 85 to 95°]", "S1": "1 Ce at 2.71 Å, 2 Sb at 2.78 Å and 2 K at 3.19 Å", "S2": "2 Sb at 2.71 and 2.76 Å, 1 Ce at 2.75 Å and 2 K at 3.18 and 3.22 Å"}, "shortest_distances_of_other_pairs_Å": {"Sb–Sb": 3.99, "K–K": 4.0}, "lowest_mixture_of_other_formulas": [{"formula": "KSbS2", "space_group": "C2/c", "share_of_atoms": 0.615, "formation_energy_eV_per_atom": -0.869, "structure_is_from": "the Materials Project"}, {"formula": "Ce3S5", "space_group": "Pnma", "share_of_atoms": 0.168, "formation_energy_eV_per_atom": -2.321, "structure_is_by_analogy": true}, {"formula": "KCe2S6", "space_group": "Immm", "share_of_atoms": 0.126, "formation_energy_eV_per_atom": -1.72, "structure_is_by_analogy": true}, {"formula": "K2Sb4S7", "space_group": "C2/c", "share_of_atoms": 0.091, "formation_energy_eV_per_atom": -0.669, "structure_is_from": "the Materials Project"}], "energy_above_that_mixture_meV_per_atom": 59}, "structure": {"cell": {"a": 6.944, "b": 12.079, "c": 7.748, "beta": 107.91}, "sites": [["K", "4g", 0, 0.168, 0], ["Ce", "2c", 0, 0, 0.5], ["Sb", "4h", 0, 0.3313, 0.5], ["S", "4i", 0.2592, 0, 0.2999], ["S", "8j", 0.2324, 0.168, 0.6993]], "relaxed_in": "r²SCAN+rVV10", "before_relaxation": {"source": "a calculated one from the Alexandria database", "space_group": "C2/m", "cell": {"a": 7.019, "b": 12.188, "c": 7.899, "beta": 107.92}, "sites": [["K", "4g", 0, 0.1682, 0], ["Ce", "2c", 0, 0, 0.5], ["Sb", "4h", 0, 0.3311, 0.5], ["S", "4i", 0.2578, 0, 0.3043], ["S", "8j", 0.2309, 0.1683, 0.6953]]}}, "notes_on_the_results": {"notes": ["With a gap as narrow as this crystal's, r²SCAN+rVV10 can put the wrong valley lowest, as it does in Ge.", "Through its 6 S, Ce shares edges with 6 Sb. Through its 6 S, Sb shares edges with 3 Ce and 3 Sb. That count leaves out K.", "No moments survive from a start with parallel spins.", "The band gap is direct, at the zone-boundary point k = (0, 0, 0.5). Here k is in the reciprocal axes of the conventional cell.", "Its Ce comes out tetravalent, with no moment, which is doubtful in a compound without N, O, F or Cl: in our tests Ce was trivalent in all 30 such compounds that had a gap and a measured structure, though most of their formulas ask for that. So the real crystal, if it exists, may have moments on Ce, and then a narrower gap or none, whatever the method's usual error."]}, "run_times": {"relaxation_and_ground_state": ["The learned potential PET-MAD, first guess at the structure, which DFT may not use (11 atoms): 15 s on 4 vCPUs (AMD EPYC).", "r²SCAN+rVV10 single point, 2 runs (11 atoms): 16 s (36 k-points) and 20 s (30 k-points, spin-polarised) on 4 vCPUs (Intel Xeon).", "r²SCAN+rVV10 single point, 2 runs (11 atoms): 12 s (192 k-points) and 12 s (135 k-points) on 16 vCPUs (Intel Xeon).", "r²SCAN+rVV10 relaxation (11 atoms, 4×4×4 k-mesh, 6 steps): 15 s on 16 vCPUs (Intel Xeon).", "r²SCAN+rVV10 single point with band energies, 3 runs (11 atoms, 100 k-points): from 14 s (bands at 17 k-points) to 20 s (bands at 25 k-points) on 16 vCPUs (Intel Xeon), summing to 50 s.", "r²SCAN+rVV10+SOC single point with band energies (11 atoms, 36 k-points, bands at 10 k-points): 21 s on 16 vCPUs (Intel Xeon).", "Together these used 33 vCPU-minutes."]}}